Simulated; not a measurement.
{"formula": "W6MoCr", "space_group": "Cmmm", "property": "electric field gradients and quadrupole couplings", "method": {"name": "r²SCAN", "program": "dft", "known_error": "In our tests on 74 crystals, none a known magnet or with a U, 83 quadrupole couplings lay typically 10% from the measured ones, but small ones can be far off, and in four salts with nearly degenerate d orbitals Fe's Mössbauer splittings were mostly 1.6 to 3 times too large."}, "notes": ["The gradients are for atoms at rest. Vzz is the tensor's principal value of largest size. A coupling is the size of eQVzz/h, for the isotope's tabulated quadrupole moment Q (Stone, IAEA, INDC(NDS)-0833, 2021). A site's number counts its element's sites in the structure's order.", "Spin–orbit coupling is left out, which can move the gradients at and beside W. In our tests it moved some heavy elements' by next to nothing, and Bi's in Bi₂Se₃ by over half.", "We haven't compared a gradient at W1, W2 and W3 with measurement, so the known error doesn't cover it.", "The gradients are those of the magnetic state, whose order, uneven filling of the orbitals or slight distortion can give a site a gradient or an asymmetry that the structure's symmetry forbids. Where it makes a site's atoms differ, the largest is given. An NQR line leaves out the hyperfine field of that order, which would split it.", "The remaining notes are on the crystal's structure and ground state.", "r²SCAN puts the magnetic metals Cr, Fe and Co too low in energy beside many of their compounds, so one that has been made can seem unstable, most of all where that element is among its competing phases."], "caution": "Some of these results are doubtful; see the notes after them.", "values": {"sites": {"W1": {"Vzz_1e21_V_per_m2": 5.17, "asymmetry": 0.92}, "W2": {"Vzz_1e21_V_per_m2": -4.89, "asymmetry": 0.92}, "W3": {"Vzz_1e21_V_per_m2": -2.24, "asymmetry": 0.01}, "Mo": {"Vzz_1e21_V_per_m2": 2.2, "asymmetry": 0.07, "isotope": "95Mo", "quadrupole_coupling_size_MHz": 1.17, "highest_NQR_line_MHz": 0.351}, "Cr": {"Vzz_1e21_V_per_m2": -0.17, "asymmetry": 0.04, "Vzz_axis": "along a", "isotope": "53Cr", "quadrupole_coupling_size_MHz": 0.607, "highest_NQR_line_MHz": 0.304}}}, "structure": {"cell": {"a": 6.266, "b": 8.87, "c": 4.431}, "sites": [["W", "4e", 0.25, 0.25, 0], ["W", "4h", 0.2538, 0, 0.5], ["W", "4j", 0, 0.2513, 0.5], ["Mo", "2a", 0, 0, 0], ["Cr", "2b", 0.5, 0, 0]], "relaxed_in": "r²SCAN", "starting_structure": "a calculated one from the Alexandria database"}, "ground_state": {"method": "r²SCAN", "program": "dft", "energy_above_hull_meV_per_atom": 72, "magnetic_order": "ferromagnetic", "kind_of_order_is_decided_in_this_method": false}, "notes_on_the_results": {"notes": ["By Löwdin's projections, Cr's d orbitals hold 5.18 electrons, and dxy + dx²−y² − (dxz + dyz)/2 − dz² is −0.01, with z along the axis of Vzz. These counts move charge from anions to cations, so they compare only between sites with like neighbours, and to about 0.03 electron. A positive imbalance makes Vzz more positive, but uneven p orbitals, which aren't counted, often outweigh it.", "At W1, W2, W3 and Mo, a coarser mesh of k-points may change the gradient by up to a quarter, or by 0.04 × 10²¹ V/m² where it is small.", "Where the asymmetry is near 1, Vzz's sign and axis say little.", "The remaining notes are on the crystal's structure and ground state.", "The magnetic order is undecided, since the lowest states are too close to rank with confidence. DFT often gives a metal weak moments that the real one lacks, so this one's may not be real."]}, "run_times": {"this_property": ["r²SCAN single point with electric field gradients, 2 runs (8 atoms, spin-polarised): 50 s (1,400 k-points) and 80 s (3,380 k-points) on 16 vCPUs (AMD EPYC).", "r²SCAN single point (8 atoms, 720 k-points, spin-polarised): 37 s on 16 vCPUs (AMD EPYC).", "Together these used 45 vCPU-minutes."]}}